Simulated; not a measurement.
{"formula": "Pu2Pt3Si5", "space_group": "Ibam", "property": "magnetic ground state among collinear orders", "method": {"name": "r²SCAN", "program": "dft", "known_error": "On compounds of Ce, Yb and the actinides in our tests, it told rightly whether a magnet has a net moment or is an antiferromagnet in 29 of 41, and gave moments to 30 of 43 that have no magnetic order. Its competing phases and elements may have used any of our builds. Put on one zero, their energies agreed within 0.13 meV per atom in nine of ten, but about one magnetic run in fifty ended in another state."}, "notes": ["The moments are spins alone, and a site's is that within a sphere whose radius is about 0.4 of its atom's shortest bond.", "The values with spin–orbit coupling rest on a further run, with no atom moved and the spins started along c. All the others leave it out. A small change in an actinide's spin doesn't show that the coupling matters little.", "A partly filled 5f shell has several states in r²SCAN, and a calculation can end in one that is up to 0.1 eV per atom above the lowest, with another gap and another ranking of the magnetic orders. In our tests, r²SCAN's volumes for metals with moments on plutonium ran from 6% too small to 10% too large.", "The moments on plutonium are the spins alone, without the orbital moment, which opposes the spin and is usually as large or larger. The real moments on plutonium, and their order, may be quite different, and in many such metals they vanish. With five 5f electrons plutonium's real moment is about 1 μB at most, and with six it is zero, so a larger spin here doesn't mean a larger real moment.", "The fillings of the 5f orbitals in these states weren't compared, so some of the difference between them may not be a coupling of the spins.", "DFT can miss strong correlation in the 5f bands of plutonium, so the real states at the Fermi level may be quite different.", "r²SCAN can give a metal moments that are too large, or that the real one lacks, and can choose the wrong order."], "caution": "Some of these results are doubtful; see the notes after them.", "structure": {"cell": {"a": 9.966, "b": 11.436, "c": 6.07}, "sites": [["Pu", "8j", 0.2303, 0.3705, 0], ["Pt", "4a", 0, 0, 0.25], ["Pt", "8j", 0.1104, 0.6374, 0], ["Si", "4b", 0.5, 0, 0.25], ["Si", "8g", 0, 0.2278, 0.25], ["Si", "8j", 0.1508, 0.1119, 0]], "relaxed_in": "r²SCAN", "starting_structure": "a calculated one from the Materials Project"}, "values": {"magnetic_order": "antiferromagnetic", "kind_of_order_is_decided_in_this_method": true, "net_moment_μB_per_formula_unit": 0.0, "site_moments_μB": {"Pu": [4.89, -4.89]}, "with_spin_orbit": {"sizes_of_spin_moments_μB": {"Pu": 4.67}}, "without_it_on_the_same_k_points": {"sizes_of_spin_moments_μB": {"Pu": 4.89}}, "list_of_orders": [{"order": "the ground state's order (spins opposed in none of the Pu–Pu pairs at 4.11 Å, all at 4.25 Å, all at 5.48 Å and none at 5.52 Å)", "energy_meV_per_magnetic_atom": -41}, {"order": "spins opposed in all of the Pu–Pu pairs at 4.11 Å, all at 4.25 Å, none at 5.48 Å and all at 5.52 Å", "energy_meV_per_magnetic_atom": -40}, {"order": "spins opposed in none of the Pu–Pu pairs at 4.11 Å, all at 4.25 Å, none at 5.48 Å and all at 5.52 Å", "energy_meV_per_magnetic_atom": -36}, {"order": "spins opposed in all of the Pu–Pu pairs at 4.11 Å, all at 4.25 Å, all at 5.48 Å and none at 5.52 Å", "energy_meV_per_magnetic_atom": -35}, {"order": "parallel spins", "energy_meV_per_magnetic_atom": 0}]}, "measured": ["The measured magnetic order is ferromagnetic, down to 2 K, by magnetisation, on small crystals embedded in PtSi and Si (Griveau et al., arXiv:1312.1576, 2013).", "A real order can be non-collinear, or repeat over a longer distance than any of the few arrangements that are calculated."], "ground_state": {"method": "r²SCAN", "program": "dft", "energy_above_hull_meV_per_atom": 0}, "notes_on_the_results": {"notes": ["By their coarse meshes of k-points, the list's energies can be several meV off.", "Spins are parallel out to 4.12 Å, and opposed in all of the Pu–Pu pairs at 4.24 Å and in all at 5.46 Å. The spins form (010) layers 2.8 to 3.0 Å apart, two up and two down.", "This is the lowest state found from 11 collinear starts. The list's distances and energies, per Pu, are from rougher runs with fewer k-points, on the structure relaxed from parallel spins. With the two compared states relaxed and with the full k-points, this state lies 33 meV per Pu below parallel spins. The list leaves out further states, from −35 up."]}}